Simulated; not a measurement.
{"formula": "Y2CuGe3", "space_group": "Pmm2", "property": "relaxed structure and formation energy", "method": {"name": "r²SCAN", "program": "dft", "known_error": "On alloys and other crystals with few anions or none in our tests, it missed measured formation enthalpies by 0.05 eV per atom and volumes by 1.5% on average. Its competing phases and elements may have used any of our builds. Put on one zero, their energies agreed within 0.13 meV per atom in nine of ten, but about one magnetic run in fifty ended in another state."}, "notes": ["A learned potential took the relaxation's first steps, and DFT finished it. No distortion of lower symmetry was looked for, except any that an order of spins or orbitals brings, so the crystal may be unstable against one.", "The hull is built from a list of measured and predicted phases of these elements, in the same method. Most of those were relaxed by a learned potential and then loosely by DFT, which in a few left the potential's cell as it was.", "In our tests the cohesive energies of 22 transition metals missed by 0.4 eV per atom on average, and a compound carries its elements' errors in proportion.", "The states at the Fermi level are averaged over about 0.1 eV.", "A label such as Y1 counts that element's sites, in the structure's order.", "The formation energy is relative to hcp Y (ferromagnetic in r²SCAN, unlike the real metal; the moments lower that metal by about 40 meV per Y atom), fcc Cu and diamond Ge."], "structure": {"cell": {"a": 4.065, "b": 4.197, "c": 7.027}, "sites": [["Y", "1a", 0, 0, 0], ["Y", "1b", 0, 0.5, 0.4946], ["Cu", "1c", 0.5, 0, 0.6736], ["Ge", "1c", 0.5, 0, 0.3446], ["Ge", "1d", 0.5, 0.5, 0.1612], ["Ge", "1d", 0.5, 0.5, 0.814]], "relaxed_in": "r²SCAN", "before_relaxation": {"source": "a calculated one from the Alexandria database", "space_group": "Pmm2", "cell": {"a": 4.051, "b": 4.241, "c": 7.102}, "sites": [["Y", "1a", 0, 0, 0], ["Y", "1b", 0, 0.5, 0.492], ["Cu", "1c", 0.5, 0, 0.6731], ["Ge", "1c", 0.5, 0, 0.3436], ["Ge", "1d", 0.5, 0.5, 0.1593], ["Ge", "1d", 0.5, 0.5, 0.8119]]}}, "values": {"formation_energy_eV_per_atom": -0.702, "energy_above_hull_meV_per_atom": 48, "cohesive_energy_eV_per_atom": 4.66, "band_gap_eV": 0.0, "states_at_fermi_level_per_eV_per_atom": 0.38, "unenhanced_sommerfeld_coefficient_mJ_per_K2_per_mol_of_atoms": 0.89, "density_g_per_cm3": 6.36, "volume_Å3_per_atom": 19.98, "magnetic_order": "none", "dimensions_of_bonding": 3, "is_polar": true, "nearest_neighbours_Å": {"Cu–Ge": 2.31, "Ge–Ge": 2.44, "Y–Ge": 3.03, "Y–Cu": 3.06}, "neighbours": {"Y1": "2 Cu at 3.06 Å and 10 Ge (4 at 3.13, 2 at 3.16 and 4 at 3.20 Å)", "Y2": "8 Ge (2 at 3.03, 2 at 3.10 and 4 at 3.11 Å) and 4 Cu at 3.18 Å", "Cu": "3 Ge (1 at 2.31 and 2 at 2.32 Å) and 6 Y (2 at 3.06 and 4 at 3.18 Å)", "Ge1": "1 Cu at 2.31 Å, 2 Ge at 2.46 Å and 6 Y (4 at 3.11 and 2 at 3.16 Å)", "Ge2": "3 Ge (1 at 2.44 and 2 at 2.46 Å) and 6 Y (2 at 3.10 and 4 at 3.13 Å)", "Ge3": "2 Cu at 2.32 Å, 1 Ge at 2.44 Å and 6 Y (2 at 3.03 and 4 at 3.20 Å)"}, "lowest_mixture_of_other_formulas": [{"formula": "Y3Cu2Ge4", "space_group": "C2/m", "share_of_atoms": 0.692, "formation_energy_eV_per_atom": -0.77, "structure_is_from": "Alexandria"}, {"formula": "Y2Ge3", "space_group": "Fmmm", "share_of_atoms": 0.192, "formation_energy_eV_per_atom": -0.826, "structure_is_from": "our own calculations"}, {"formula": "Y2CuGe6", "space_group": "Cmce", "share_of_atoms": 0.115, "formation_energy_eV_per_atom": -0.504, "structure_is_by_analogy": true}], "energy_above_that_mixture_meV_per_atom": 48}, "notes_on_the_results": {"notes": ["Another structure of this formula, one from Alexandria in space group Fmmm, lies 31 meV per atom below the crystal. That structure has a formation energy of −0.733 eV per atom and 19.9 Å³ per atom, and is listed with 12 atoms in its primitive cell. On its own mesh of k-points, that structure's gap is zero in r²SCAN.", "No lower state came from starting with parallel or opposed spins."]}, "run_times": {"relaxation_and_ground_state": ["The learned potential PET-MAD, first guess at the structure, which DFT may not use (6 atoms): 12 s on 4 vCPUs (AMD EPYC).", "r²SCAN single point, 12 runs: from 15 s (6 atoms, 280 k-points, light settings) to 71 s (12 atoms, 140 k-points, spin-polarised, light settings) on 4 vCPUs, summing to 7.0 min.", "r²SCAN relaxation (6 atoms, 300 k-points, 5 steps): 19 s on 4 vCPUs (AMD EPYC).", "r²SCAN relaxation (6 atoms, 720 k-points, 5 steps): 18 s on 16 vCPUs (Intel Xeon).", "r²SCAN single point with band energies (6 atoms, 392 k-points, bands at 308 k-points): 9 s on 16 vCPUs (Intel Xeon).", "Together these used 37 vCPU-minutes."]}}